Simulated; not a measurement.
{"formula": "KHgSbS3", "space_group": "C2/c", "property": "band gap", "method": {"name": "HSE06, without phonons or spin–orbit coupling, but for the values that name the coupling", "program": "dft", "known_error": "In our tests on 150 semiconductors to which it gave 1 to 4 eV, HSE06 missed the measured gap by 0.3 eV on average, and was up to about 1 eV too narrow in ionic ones."}, "notes": ["HSE06's band edges were sought on its k-mesh, at points where the ground state's bands lie at or near their edges, and where its own levels pointed to a narrower gap. So a place that symmetry doesn't fix is usually taken from those bands, and is only rough.", "The change that spin–orbit coupling makes to the gap is from HSE06 made self-consistent with it.", "Coordinates of k are in the reciprocal axes of the conventional cell."], "values": {"band_gap_eV": 2.56, "gap_type": "indirect", "valence_top_at": "zone-boundary point k = (1, 0, 0)", "conduction_bottom_at": "Γ", "least_direct_gap_eV": 2.8, "least_direct_gap_at": "near k = (0, 0.33, 0)", "band_gap_with_spin_orbit_eV": 2.55, "least_direct_gap_with_spin_orbit_eV": 2.79}, "structure": {"cell": {"a": 9.018, "b": 8.582, "c": 16.936, "beta": 104.74}, "sites": [["K", "8f", 0.1791, 0.0677, 0.0798], ["Hg", "4e", 0, 0.3021, 0.25], ["Hg", "4e", 0, 0.8196, 0.25], ["Sb", "8f", 0.1696, 0.4175, 0.5942], ["S", "8f", 0.0287, 0.2255, 0.8972], ["S", "8f", 0.1092, 0.256, 0.3971], ["S", "8f", 0.2359, 0.4976, 0.7339]], "relaxed_in": "r²SCAN+rVV10", "starting_structure": "a measured one from the Crystallography Open Database"}, "ground_state": {"method": "r²SCAN+rVV10", "program": "dft", "energy_above_hull_meV_per_atom": 1, "band_gap_eV": 1.93, "band_gap_with_spin_orbit_eV": 1.91, "magnetic_order": "none"}, "run_times": {"this_property": ["HSE06 single point with band energies (24 atoms, 18 k-points, bands at 7 k-points): 51 s on 32 vCPUs (AMD EPYC).", "HSE06 single point with band energies (24 atoms, 9 k-points, bands at 3 k-points): 63 s on 16 vCPUs (AMD EPYC).", "HSE06+SOC single point with band energies (24 atoms, 9 k-points, bands at 3 k-points): 3.1 min on 32 vCPUs (AMD EPYC).", "Together these used 2.4 vCPU-hours."]}}